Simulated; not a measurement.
{"formula": "UTl3", "space_group": "Pm-3m", "property": "orbital make-up of the electronic states", "method": {"name": "r²SCAN, with Löwdin's projections of the states", "program": "our DFT code", "known_error": "In our tests on 61 crystals, our DFT code and VASP agreed within 0.05 eV on a centre and 1 point on a share nine times in ten, but another choice of orbitals often changes a share by 10 to 60% of itself, and typically moves a centre by 0.1 eV, or by 0.3 for an early metal's d and 0.7 for a metal's p."}, "notes": ["Our DFT code projects the states on free atoms' orbitals, made orthogonal by Löwdin's method, and our own script averages over energy, so counts and shares are approximate.", "A shell's centre is the mean energy of the middle 80% of its filled states, over all its element's atoms, and its marks are the means around their 10% and 90% points. Its count includes its share of the bonds, so a formally empty shell has one too.", "Energies are from the Fermi level, and states are counted down to −12 eV, or −17 for U 6d, Tl 6s and Tl 6p. A shell may have gaps between its marks, so its centre is a mean and needn't be a level. Weight in a distant band can pull a mark far out, and the centre too.", "In reality the 5f states of U are much changed by spin–orbit coupling and by correlation, which are left out, so their figures are only a rough guide.", "Densities of states are of both spins, and are converged to about 5%, except beside narrow peaks and in dips. Those at the Fermi level are averaged over about 0.1 eV, so beside a steep edge they take in its tail.", "The rest of the states lies in shells that aren't named, such as most elements' outer s, or in no orbital, as between the atoms. Most metals' empty p shells aren't projected on, so their neighbours' counts and shares take in part of that weight.", "The d shell of U is wide enough to take in part of the neighbours' states, so its weight in the filled states and at the Fermi level can be too high.", "These states are calculated without spin–orbit coupling, which would split Tl 6p.", "The remaining notes are on the crystal's structure and ground state.", "A partly filled 5f shell has several states in r²SCAN, and a calculation can end in one that is up to 0.1 eV per atom above the lowest, with another gap and another ranking of the magnetic orders. In our tests, r²SCAN's volumes for metals with moments on uranium ran from 4% too small to 7% too large.", "DFT can miss strong correlation in the 5f bands of uranium, so the real states at the Fermi level may be quite different.", "r²SCAN can give a metal moments that are too large, or that the real one lacks, and can choose the wrong order."], "caution": "The crystal's structure or ground state is in some doubt; see the notes after the results.", "structure": {"cell": {"a": 4.758}, "sites": [["U", "1a", 0, 0, 0], ["Tl", "3c", 0, 0.5, 0.5]], "relaxed_in": "r²SCAN", "starting_structure": "a measured one from the Crystallography Open Database"}, "values": {"filled_shells": {"U 6d": {"electrons_per_atom": 2.6, "centre_eV": -2.46, "lower_mark_eV": -7.9, "upper_mark_eV": -0.4}, "U 5f": {"electrons_per_atom": 2.9, "centre_eV": -0.82, "lower_mark_eV": -1.3, "upper_mark_eV": -0.4}, "Tl 6s": {"electrons_per_atom": 1.3, "centre_eV": -6.33, "lower_mark_eV": -8.9, "upper_mark_eV": -3.4}, "Tl 6p": {"electrons_per_atom": 1.7, "centre_eV": -2.71, "lower_mark_eV": -7.9, "upper_mark_eV": -0.6}}, "states_at_the_fermi_level_per_eV_per_atom": 0.61, "mean_states_per_eV_per_atom_in_ranges_from_the_fermi_level": {"−1.5 to 0 eV": 1.11, "−0.3 to 0 eV": 0.62, "0 to 0.3 eV": 0.49, "0 to 1.5 eV": 1.05}, "shares_at_the_fermi_level_percent": {"Tl 6p": 32, "U 5f": 29, "U 6d": 26, "Tl 6s": 9, "the rest": 3}, "states_at_the_fermi_level_per_eV_per_atom_of_its_element": {"U 6d": 0.64, "U 5f": 0.72, "Tl 6s": 0.074, "Tl 6p": 0.27}}, "ground_state": {"method": "r²SCAN", "program": "our DFT code", "energy_above_hull_meV_per_atom": 0, "magnetic_order": "antiferromagnetic"}, "notes_on_the_results": {"notes": ["Within 1.5 eV of the Fermi level the density of states, per eV and atom and averaged over about 0.1 eV, is highest (2.27) at −0.85 eV. It stays above half of that from −1.18 to −0.63 eV. Within 1.5 eV of the Fermi level it is lowest (0.47) at +0.25 eV.", "The remaining notes are on the crystal's structure and ground state.", "The ground state's moments on uranium are the spins alone, without the orbital moments that spin–orbit coupling brings. The real moments on uranium, and their order, may be quite different, and in many such metals they vanish."]}, "run_times": {"this_property": ["Our DFT code, r²SCAN single point with density of states (8 atoms, 288 k-points, 1,400-point k-mesh for the density of states, spin-polarised): 32 s on 16 vCPUs (AMD EPYC)."]}}